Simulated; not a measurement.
{"material": "amorphous SiO₂/largely crystalline HfO₂ with an oxide layer of Hg, at 3.6×10¹⁴ cations/cm²", "family": "thinner and thicker dipole layers between amorphous silica and largely crystalline hafnia", "design": {"dopant": "Hg", "codopant": null, "share": 50, "cations": 4}, "added_cations_1e14_per_cm2": {"Hg": 3.63}, "method": "Learned potentials made this structure. NEP89 quenched the two films, and PET-MAD relaxed them, and then, with every mass set to 25 u, melted the middle of the stack at 5000 K, held it at 3200 K for 4.5 ps, cooled it to 1400 K in 9 ps and then to 100 K, and relaxed it. r²SCAN at 500 eV (PAW, Γ point, dipole correction) then relaxed it for up to 12 steps, towards 0.12 eV/Å. Atoms tagged 0 stayed where the potentials put them, and those tagged 2 moved as one body. The undoped stacks' and crystalline oxides' values were calculated beforehand in the DFT code, with the same PAW files. A threshold shift is the vacuum step of a blank, which is the same stack with a layer of HfO₂, less this stack's. The blank's layer has as many cations as this one. What HSE06 adds to the blank is taken from a blank with eight. No cell was tested for whether bonds still join the silica to the hafnia.", "check_against_measurements": "At this dose the method failed its check. With La, Al and Y, mean shifts from the blank were 0.165 V off, where predicting no shift gives 0.166, though the three came out in the measured order. From the stack with no layer, which wasn't the check's zero, they were 0.05 V off. The measured values were interpolated or scaled from other doses, and the other elements and quantities are unchecked at this one. No measured shift was compared for Hg.", "limits": "There is no silicon channel, gate metal or fixed charge, and the layer was put at the interface by hand. The potentials have no explicit long-range electrostatics. PET-MAD's energies favour large dipoles more than r²SCAN's do, so it probably exaggerates differences between layers. The slab's free faces can set its gap. The melt's height is fixed by an assumed volume for each oxide, which the added thickness mostly repeats.", "note": "This is one small glass. Its step scatters from glass to glass by 0.6 to 1.2 V, depending on the layer, so only the mean of many is a prediction. A state's shares are as the DFT code divides it among the atoms, and another division would give other shares.", "zero_of_the_shifts": "The blank only adds HfO₂ to HfO₂, which should shift nothing, yet its vacuum step lies 0.21 ± 0.05 V from that of the stack with no layer, for an unknown cause. So the zero of these shifts is unsure by about that much, and those from the blank were mostly more negative than the measured ones.", "threshold_shift_of_all_cells_V": {"mean": -0.625, "standard_error": 0.087, "cells": 96, "mean_from_the_stack_with_no_layer": -0.365}, "left_out_of_the_mean_because": "the gap was under 0.2 eV", "r2SCAN": {"vacuum_step_hafnia_less_silica_eV": -2.103, "slab_gap_eV": 0.012, "highest_filled_state_shares": {"O": 0.93, "Si": 0.03, "Hf": 0.01, "Hg": 0.03}, "lowest_empty_state_shares": {"O": 0.89, "Si": 0.0, "Hf": 0.03, "Hg": 0.07}, "threshold_shift_V": 1.44, "largest_force_left_eV_per_angstrom": 0.079, "dopants": {"Hg": {"effective_coordination_number": 1.72, "oxygen_bond_angstrom": 2.113, "share_of_its_oxygens_on_Si": 0.57, "share_of_its_oxygens_on_Hf": 0.57}}, "Si_O_Si_bridges": 45, "oxygens_on_one_Si": 7, "O_O_bonds": 0}, "structure_from_the_learned_potentials": {"cell_angstrom": [10.5, 10.5, 28.0], "elements": "O Si Si O Si Si O O O O O O O O Si Si O Si O O Si O Si O O O O O O O O O Si Si Si Si O Si O O O O O O O O O Si Si Si O O Si O Si Si Si O O Si O Si O O O O O O O O Si O O O O Hf O Hf Hf O O Hf O O Hf O O O O O O O O O Hf O O O O Hf Hf O Hf Hf Hf O O Hf O Hf O O Hf Hf Hf O Hf O Hf Hf O Hf O O O O O O O O O O O O Hf O O Hf O O Hf Hf O O O O O Hg O Hg Hg Hg", "tags": "00111101010010011110101010000111100000111001111110000100010111100000100121211221211121122222111212121221122221222221121211111112212111122221121211111111", "positions_angstrom": [[3.792, 8.636, 7.793], [7.759, 6.128, 6.06], [9.052, 0.961, 9.357], [3.331, 1.868, 12.734], [10.483, 8.731, 9.033], [2.205, 9.488, 11.06], [2.529, 9.743, 5.864], [4.268, 5.037, 9.995], [0.84, 8.974, 7.667], [9.68, 7.335, 9.126], [9.82, 1.981, 8.196], [0.315, 0.647, 6.176], [7.942, 9.447, 15.237], [5.934, 2.507, 5.77], [5.158, 8.145, 8.534], [4.871, 2.213, 12.339], [8.567, 3.232, 11.847], [3.198, 1.062, 9.21], [3.173, 6.354, 16.635], [5.305, 6.587, 8.152], [2.009, 1.745, 11.818], [7.894, 6.068, 7.671], [5.149, 5.125, 11.368], [7.062, 10.428, 5.724], [6.804, 3.213, 9.686], [6.581, 5.103, 5.612], [7.075, 1.338, 7.922], [5.059, 8.904, 5.486], [7.426, 7.683, 5.651], [5.164, 8.242, 10.137], [3.165, 8.5, 11.913], [5.326, 1.556, 10.937], [7.762, 4.052, 10.674], [0.003, 4.905, 6.199], [1.467, 10.311, 6.949], [2.9, 5.617, 5.993], [6.392, 8.9, 7.792], [5.436, 4.038, 6.077], [4.86, 3.845, 12.264], [4.72, 6.48, 12.11], [7.565, 0.848, 10.081], [0.161, 3.307, 6.046], [8.515, 2.015, 5.873], [6.777, 5.221, 11.266], [1.575, 0.166, 11.968], [9.926, 1.32, 10.684], [2.496, 2.095, 10.284], [9.707, 2.061, 12.104], [6.216, 1.64, 9.424], [7.073, 1.446, 6.303], [10.377, 5.223, 7.798], [4.625, 1.343, 8.501], [3.629, 8.592, 6.157], [8.889, 4.912, 9.892], [6.535, 8.962, 6.153], [9.963, 1.967, 6.575], [4.356, 5.309, 8.417], [0.746, 2.635, 12.351], [9.2, 5.596, 5.478], [2.318, 5.462, 15.532], [3.22, 10.142, 9.997], [4.72, 8.056, 11.707], [9.417, 9.929, 8.984], [1.372, 5.433, 5.525], [4.016, 4.548, 5.406], [2.956, 5.472, 7.618], [5.168, 4.098, 7.692], [2.117, 0.875, 8.022], [9.331, 1.12, 13.387], [3.246, 7.139, 5.585], [9.157, 5.873, 8.651], [5.747, 1.953, 13.681], [4.26, 7.575, 22.594], [0.981, 8.718, 10.324], [0.762, 10.389, 22.549], [5.795, 0.413, 18.376], [4.288, 6.62, 18.846], [0.762, 3.769, 21.059], [4.262, 9.021, 21.072], [4.27, 4.113, 18.891], [6.014, 5.184, 20.578], [7.678, 8.208, 17.126], [2.542, 9.051, 17.007], [1.065, 6.428, 15.204], [4.261, 3.768, 21.061], [1.959, 4.225, 16.599], [3.966, 1.218, 18.31], [6.014, 10.434, 20.588], [0.761, 5.135, 22.534], [7.759, 10.388, 22.549], [7.764, 5.136, 22.534], [2.512, 5.183, 20.578], [9.336, 7.0, 16.754], [0.469, 9.023, 14.915], [2.458, 10.484, 18.511], [7.759, 2.331, 22.59], [0.914, 1.491, 15.556], [7.759, 7.576, 22.593], [6.392, 4.266, 16.735], [6.01, 6.431, 22.164], [2.608, 5.224, 18.472], [4.259, 2.329, 22.592], [0.762, 9.022, 21.075], [0.544, 2.749, 17.029], [9.947, 0.199, 15.105], [2.512, 2.654, 20.777], [9.512, 7.908, 20.783], [7.761, 9.022, 21.073], [9.51, 10.435, 20.593], [6.042, 5.449, 18.429], [6.01, 7.908, 20.781], [2.511, 10.435, 20.59], [9.51, 6.429, 22.164], [9.51, 1.187, 22.173], [2.511, 6.43, 22.164], [0.9, 6.534, 18.228], [9.558, 5.569, 18.355], [0.761, 2.331, 22.589], [9.465, 0.21, 18.549], [6.011, 1.183, 22.171], [7.865, 9.274, 18.845], [0.66, 8.081, 16.77], [7.719, 1.354, 18.879], [0.698, 9.266, 18.971], [0.82, 1.3, 18.413], [9.219, 1.506, 16.778], [9.699, 9.519, 16.973], [9.51, 2.656, 20.779], [4.265, 10.387, 22.546], [6.234, 1.571, 16.802], [4.262, 5.134, 22.535], [7.673, 4.06, 18.96], [0.841, 4.022, 18.925], [9.453, 4.056, 16.995], [4.329, 7.994, 17.411], [9.512, 5.183, 20.577], [6.009, 2.655, 20.778], [7.76, 3.77, 21.06], [2.512, 7.909, 20.782], [6.028, 6.934, 16.878], [7.688, 2.756, 17.381], [2.511, 1.186, 22.172], [7.78, 6.578, 18.645], [0.761, 7.575, 22.593], [5.829, 9.39, 17.06], [4.204, 9.276, 19.011], [3.245, 4.882, 14.369], [9.888, 7.054, 13.903], [5.798, 8.785, 12.664], [6.645, 0.332, 14.465], [4.958, 4.211, 15.273], [7.624, 7.845, 13.002]]}, "structure_after_r2SCAN": {"cell_angstrom": [10.5, 10.5, 28.0], "elements": "O Si Si O Si Si O O O O O O O O Si Si O Si O O Si O Si O O O O O O O O O Si Si Si Si O Si O O O O O O O O O Si Si Si O O Si O Si Si Si O O Si O Si O O O O O O O O Si O O O O Hf O Hf Hf O O Hf O O Hf O O O O O O O O O Hf O O O O Hf Hf O Hf Hf Hf O O Hf O Hf O O Hf Hf Hf O Hf O Hf Hf O Hf O O O O O O O O O O O O Hf O O Hf O O Hf Hf O O O O O Hg O Hg Hg Hg", "tags": "00111101010010011110101010000111100000111001111110000100010111100000100121211221211121122222111212121221122221222221121211111112212111122221121211111111", "positions_angstrom": [[3.792, 8.636, 7.793], [7.759, 6.128, 6.06], [8.985, 0.968, 9.277], [3.254, 2.024, 12.672], [10.463, 8.739, 9.018], [2.146, 9.561, 11.062], [2.529, 9.743, 5.864], [4.204, 5.062, 9.994], [0.84, 8.974, 7.667], [9.669, 7.342, 9.131], [9.82, 1.981, 8.196], [0.315, 0.647, 6.176], [7.86, 9.441, 14.927], [5.934, 2.507, 5.77], [5.158, 8.145, 8.534], [4.806, 2.305, 12.287], [8.461, 3.361, 11.856], [3.179, 1.086, 9.198], [3.029, 6.558, 16.266], [5.305, 6.587, 8.152], [1.948, 1.856, 11.742], [7.894, 6.068, 7.671], [5.105, 5.225, 11.331], [7.062, 10.428, 5.724], [6.813, 3.187, 9.667], [6.581, 5.103, 5.612], [7.075, 1.338, 7.922], [5.059, 8.904, 5.486], [7.426, 7.683, 5.651], [5.123, 8.288, 10.132], [3.086, 8.566, 11.933], [5.286, 1.599, 10.916], [7.702, 4.127, 10.627], [0.003, 4.905, 6.199], [1.467, 10.311, 6.949], [2.9, 5.617, 5.993], [6.392, 8.9, 7.792], [5.436, 4.038, 6.077], [4.905, 3.931, 12.24], [4.692, 6.568, 12.1], [7.455, 0.739, 9.994], [0.161, 3.307, 6.046], [8.515, 2.015, 5.873], [6.716, 5.33, 11.119], [1.51, 0.282, 11.919], [9.743, 1.407, 10.637], [2.473, 2.168, 10.219], [9.613, 2.208, 12.021], [6.137, 1.662, 9.394], [7.073, 1.446, 6.303], [10.377, 5.223, 7.798], [4.625, 1.343, 8.501], [3.629, 8.592, 6.157], [8.89, 4.906, 9.881], [6.535, 8.962, 6.153], [9.963, 1.967, 6.575], [4.356, 5.309, 8.417], [0.662, 2.749, 12.214], [9.2, 5.596, 5.478], [2.204, 5.624, 15.18], [3.199, 10.196, 10.026], [4.643, 8.144, 11.688], [9.38, 9.936, 8.958], [1.372, 5.433, 5.525], [4.016, 4.548, 5.406], [2.956, 5.472, 7.618], [5.168, 4.098, 7.692], [2.117, 0.875, 8.022], [9.204, 1.257, 13.263], [3.246, 7.139, 5.585], [9.157, 5.873, 8.651], [5.685, 2.001, 13.599], [4.136, 7.797, 22.241], [0.927, 8.786, 10.333], [0.638, 10.611, 22.196], [5.773, 0.534, 18.048], [4.142, 6.825, 18.492], [0.638, 3.991, 20.706], [4.138, 9.243, 20.719], [4.151, 4.327, 18.505], [5.89, 5.406, 20.225], [7.551, 8.321, 16.804], [2.413, 9.241, 16.674], [0.922, 6.544, 14.861], [4.137, 3.99, 20.708], [1.852, 4.411, 16.27], [3.939, 1.376, 18.025], [5.889, 10.656, 20.235], [0.637, 5.357, 22.181], [7.635, 10.61, 22.196], [7.64, 5.358, 22.181], [2.388, 5.405, 20.225], [9.231, 7.152, 16.439], [0.418, 9.15, 14.583], [2.328, 10.678, 18.16], [7.635, 2.553, 22.237], [0.935, 1.611, 15.318], [7.635, 7.798, 22.24], [6.246, 4.399, 16.409], [5.886, 6.653, 21.811], [2.44, 5.456, 18.124], [4.135, 2.551, 22.239], [0.638, 9.245, 20.722], [0.447, 2.943, 16.71], [9.975, 0.351, 14.868], [2.388, 2.876, 20.424], [9.388, 8.13, 20.43], [7.637, 9.244, 20.72], [9.386, 10.657, 20.24], [5.91, 5.628, 18.083], [5.886, 8.13, 20.428], [2.386, 10.657, 20.237], [9.386, 6.652, 21.811], [9.386, 1.409, 21.82], [2.387, 6.652, 21.811], [0.785, 6.726, 17.914], [9.422, 5.737, 18.016], [0.637, 2.553, 22.236], [9.372, 0.409, 18.21], [5.886, 1.406, 21.818], [7.697, 9.517, 18.467], [0.561, 8.215, 16.394], [7.629, 1.58, 18.525], [0.611, 9.487, 18.63], [0.722, 1.51, 18.109], [9.153, 1.688, 16.442], [9.632, 9.686, 16.656], [9.386, 2.878, 20.426], [4.141, 10.609, 22.193], [6.171, 1.688, 16.435], [4.138, 5.356, 22.182], [7.576, 4.274, 18.587], [0.701, 4.222, 18.56], [9.339, 4.235, 16.633], [4.197, 8.182, 17.022], [9.388, 5.405, 20.224], [5.885, 2.877, 20.425], [7.636, 3.992, 20.707], [2.388, 8.131, 20.429], [5.892, 7.071, 16.531], [7.606, 2.953, 17.019], [2.387, 1.408, 21.819], [7.646, 6.779, 18.314], [0.637, 7.797, 22.24], [5.721, 9.542, 16.68], [4.098, 9.47, 18.634], [3.112, 5.024, 14.015], [9.864, 7.125, 13.457], [5.697, 8.913, 12.636], [6.569, 0.365, 14.298], [4.813, 4.416, 14.973], [7.585, 7.987, 12.702]]}, "run_times": ["melt and quench of 2 cells with the learned potential PET-MAD, 64 runs (152 atoms): 1,968 to 5,319 s each on 4 vCPUs (AMD EPYC, Intel Xeon).", "r²SCAN relaxation, 122 runs (152 atoms): 125 to 1,780 s each on 16 vCPUs (AMD EPYC, Intel Xeon).", "HSE06 single point, 4 runs (152 atoms): 335 to 426 s each on 16 vCPUs (AMD EPYC)."]}